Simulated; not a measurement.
{"formula": "NaPtIrO4", "space_group": "Imma", "property": "effective masses", "method": {"name": "r²SCAN without spin–orbit coupling or phonons, as the bare bands' conductivity masses, averaged over each edge's carriers at 300 K", "program": "The DFT code and BoltzTraP2 26.3.1"}, "notes": ["A carrier's mass is the harmonic mean over directions.", "The distance to the next band is the least at one k-point, among the states within 0.1 eV of the edge.", "Spin–orbit coupling on its heavy atoms can change the masses markedly.", "Coordinates of k are in the reciprocal axes of the conventional cell.", "The remaining notes are on the crystal's structure and ground state.", "With spin–orbit coupling a gap in r²SCAN is usually too narrow, so it needn't be nearer the real one than the gap without."], "caution": "Some of these results are doubtful; see the notes after them.", "structure": {"cell": {"a": 6.252, "b": 6.371, "c": 8.894}, "sites": [["Na", "4e", 0, 0.25, 0.6252], ["Pt", "4c", 0.25, 0.25, 0.25], ["Ir", "4a", 0, 0, 0], ["O", "8h", 0, 0.0446, 0.2303], ["O", "8i", 0.2083, 0.25, 0.0228]], "relaxed_in": "r²SCAN", "starting_structure": "a calculated one from the Alexandria database"}, "values": {"electron_mass_mₑ": 0.8, "electron_masses_by_direction_mₑ": {"along c": 0.67, "along b": 0.74, "along a": 1.1}, "electron_density_of_states_mass_mₑ": 0.79, "effective_density_of_conduction_states_at_300_K_per_cm3": 1.8e+19, "conduction_bottom_at": "zone-boundary point k = (0, 0, 1)", "distance_to_the_next_conduction_band_eV": 0.37, "hole_mass_mₑ": 2.2, "hole_masses_by_direction_mₑ": {"along b": 1.7, "along c": 2.0, "along a": 3.6}, "hole_density_of_states_mass_mₑ": 5.0, "effective_density_of_valence_states_at_300_K_per_cm3": 2.8e+20, "valence_top_at": "zone-boundary point k = (0.5, 0, 0.5)", "distance_to_the_next_valence_band_eV": 0.04}, "ground_state": {"method": "r²SCAN", "program": "dft", "energy_above_hull_meV_per_atom": 99, "magnetic_order": "none"}, "notes_on_the_results": {"notes": ["The gap of these bands, 0.86 eV, is well under HSE06's with spin–orbit coupling, 1.78, so their edges may be other states than the real ones, or have other shapes.", "The remaining notes are on the crystal's structure and ground state.", "In our tests on compounds of Rh, Ir, Pd, Pt or Au with oxygen or a halogen, so narrow a gap in r²SCAN was typically 45 to 65% narrower than HSE06's, which may itself be too wide."], "on_the_method": {"known_error": "These bands' gap is far from HSE06's, which our tests don't cover, and a light band's mass can then be off by a factor of two or more."}}, "run_times": {"this_property": ["r²SCAN single point with band energies (14 atoms, 5×5×5 k-mesh, bands at 58 k-points): 48 s on 4 vCPUs (Intel Xeon).", "r²SCAN single point with band energies, 4 runs (14 atoms, 5×5×5 k-mesh): from 8 s (bands at 252 k-points) to 18 s (bands at 320 k-points) on 16 vCPUs (Intel Xeon), summing to 55 s.", "BoltzTraP2, band interpolation and Boltzmann transport (14 atoms, 6 bands, 555 irreducible k-points): 5 s on 4 vCPUs (AMD EPYC).", "Together these used 18 vCPU-minutes."]}}